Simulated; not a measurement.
{"formula": "Ba2Pt3CuSn4", "space_group": "P-4m2", "property": "relaxed structure and formation energy", "method": {"name": "r²SCAN", "program": "our DFT code", "known_error": "On alloys and other crystals with few anions or none in our tests, it missed measured formation enthalpies by 0.05 eV per atom and volumes by 1.5% on average. Its competing phases and elements may have used any of our builds. Put on one zero, their energies agreed within 0.13 meV per atom in nine of ten, but about one magnetic run in fifty ended in another state."}, "notes": ["A learned potential took the relaxation's first steps, and DFT finished it. No distortion of lower symmetry was looked for, except any that an order of spins or orbitals brings, so the crystal may be unstable against one.", "The values with spin–orbit coupling rest on a further run, with no atom moved. All the others leave it out. In our tests on six compounds, our DFT code and VASP differed by 0.01 eV per atom on average in the coupling's effect on the formation energy.", "The hull is built from a list of measured and predicted phases of these elements, in the same method. Most of those were relaxed by a learned potential and then loosely by DFT, which in a few left the potential's cell as it was.", "In our tests the cohesive energies of 22 transition metals missed by 0.4 eV per atom on average, and a compound carries its elements' errors in proportion.", "The states at the Fermi level are averaged over about 0.1 eV.", "A label such as Pt1 counts that element's sites, in the structure's order.", "The formation energy is relative to bcc Ba, fcc Pt, fcc Cu and grey Sn.", "Our list of phases has no other structure of this formula, so none was compared.", "r²SCAN puts grey tin, the reference for Sn, about 0.1 eV per atom too far below white tin, the metal (against the real difference in Mehl et al., arXiv:2010.07168). So a metal's formation energy can be about 0.1 eV too high for each Sn atom, as our fit to measured intermetallics also finds, with a wide scatter. That changes its energy above the hull only where elemental Sn is a competing phase."], "structure": {"cell": {"a": 4.763, "c": 10.625}, "sites": [["Ba", "2g", 0, 0.5, 0.2445], ["Pt", "1a", 0, 0, 0], ["Pt", "2g", 0, 0.5, 0.6245], ["Cu", "1b", 0.5, 0.5, 0], ["Sn", "1c", 0.5, 0.5, 0.5], ["Sn", "1d", 0, 0, 0.5], ["Sn", "2g", 0, 0.5, 0.8808]], "relaxed_in": "r²SCAN", "before_relaxation": {"source": "a calculated one from the Alexandria database", "space_group": "P-4m2", "cell": {"a": 4.778, "c": 10.843}, "sites": [["Ba", "2g", 0, 0.5, 0.2445], ["Pt", "1a", 0, 0, 0], ["Pt", "2g", 0, 0.5, 0.6266], ["Cu", "1b", 0.5, 0.5, 0], ["Sn", "1c", 0.5, 0.5, 0.5], ["Sn", "1d", 0, 0, 0.5], ["Sn", "2g", 0, 0.5, 0.8791]]}}, "values": {"formation_energy_eV_per_atom": -0.744, "energy_above_hull_meV_per_atom": 19, "cohesive_energy_eV_per_atom": 4.55, "band_gap_eV": 0.0, "states_at_fermi_level_per_eV_per_atom": 0.47, "unenhanced_sommerfeld_coefficient_mJ_per_K2_per_mol_of_atoms": 1.11, "density_g_per_cm3": 9.63, "volume_Å3_per_atom": 24.11, "magnetic_order": "none", "formation_energy_with_spin_orbit_eV_per_atom": -0.723, "band_gap_with_spin_orbit_eV": 0.0, "states_at_fermi_level_with_spin_orbit_per_eV_per_atom": 0.48, "dimensions_of_bonding": 3, "is_polar": false, "nearest_neighbours_Å": {"Cu–Sn": 2.7, "Pt–Sn": 2.7, "Ba–Pt": 3.52}, "neighbours": {"Ba": "6 Pt (2 at 3.52 and 4 at 3.64 Å), 2 Cu at 3.52 Å and 9 Sn (4 at 3.61, 4 at 3.62 and 1 at 3.86 Å)", "Pt1": "4 Sn at 2.70 Å, 4 Cu at 3.37 Å and 4 Ba at 3.52 Å", "Pt2": "5 Sn at 2.72 Å and 4 Ba at 3.64 Å", "Cu": "4 Sn at 2.70 Å, 4 Pt at 3.37 Å and 4 Ba at 3.52 Å", "Sn1 and Sn2": "4 Pt at 2.72 Å, 4 Sn at 3.37 Å and 4 Ba at 3.61 Å", "Sn3": "3 Pt (2 at 2.70 and 1 at 2.72 Å), 2 Cu at 2.70 Å and 5 Ba (4 at 3.62 and 1 at 3.86 Å)"}, "lowest_mixture_of_other_formulas": [{"formula": "BaPt2Sn2", "space_group": "P2_1/m", "share_of_atoms": 0.5, "formation_energy_eV_per_atom": -0.869, "structure_is_from": "OQMD"}, {"formula": "BaPtSn3", "space_group": "I4mm", "share_of_atoms": 0.25, "formation_energy_eV_per_atom": -0.734, "structure_is_from": "the Materials Project"}, {"formula": "BaPtSn", "space_group": "P2_13", "share_of_atoms": 0.15, "formation_energy_eV_per_atom": -0.963, "structure_is_by_analogy": true}, {"formula": "Cu", "share_of_atoms": 0.1}], "energy_above_that_mixture_meV_per_atom": 19}, "notes_on_the_results": {"notes": ["The relaxed crystal is itself among the listed phases, one from Alexandria.", "No lower state came from starting with parallel or opposed spins."]}, "run_times": {"relaxation_and_ground_state": ["The learned potential PET-MAD, first guess at the structure, which DFT may not use (10 atoms): 10 s on 4 vCPUs (AMD EPYC).", "Our DFT code, r²SCAN single point, 10 runs: from 14 s (10 atoms, 128 k-points, light settings) to 61 s (20 atoms, 64 k-points, spin-polarised, light settings) on 4 vCPUs (AMD EPYC), summing to 5.1 min.", "Our DFT code, r²SCAN single point (20 atoms, 64 k-points, spin-polarised, light settings): 26 s on 16 vCPUs (AMD EPYC).", "Our DFT code, r²SCAN relaxation (10 atoms, 192 k-points, 5 steps): 13 s on 16 vCPUs (AMD EPYC).", "Our DFT code, r²SCAN single point with band energies (10 atoms, 192 k-points, bands at 121 k-points): 24 s on 16 vCPUs (AMD EPYC).", "Our DFT code, r²SCAN single point with density of states (10 atoms, 72 k-points, 576-point k-mesh for the density of states): 31 s on 4 vCPUs (AMD EPYC).", "Our DFT code, r²SCAN+SOC single point with density of states (10 atoms, 72 k-points, 576-point k-mesh for the density of states): 38 s on 16 vCPUs (AMD EPYC).", "Together these used 50 vCPU-minutes."]}}